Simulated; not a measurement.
{"formula": "Y8RhGe3Te4", "space_group": "R-3m", "property": "orbital make-up of the electronic states", "method": {"name": "r²SCAN+rVV10, with Löwdin's projections of the states", "program": "our DFT code", "known_error": "In our tests on 61 crystals, our DFT code and VASP agreed within 0.05 eV on a centre and 1 point on a share nine times in ten, but another choice of orbitals often changes a share by 10 to 60% of itself, and typically moves a centre by 0.1 eV, or by 0.3 for an early metal's d and 0.7 for a metal's p."}, "notes": ["Our DFT code projects the states on free atoms' orbitals, made orthogonal by Löwdin's method, and our own script averages over energy, so counts and shares are approximate.", "A shell's centre is the mean energy of the middle 80% of its filled states, over all its element's atoms, and its marks are the means around their 10% and 90% points. Its count includes its share of the bonds, so a formally empty shell has one too.", "Energies are from the Fermi level, and states are counted down to −12 eV, or −17 for Y 4d, Ge 4s, Ge 4p, Te 5s and Te 5p. A shell may have gaps between its marks, so its centre is a mean and needn't be a level. Weight in a distant band can pull a mark far out, and the centre too.", "Densities of states are of both spins, and are converged to about 5%, except beside narrow peaks and in dips. Those at the Fermi level are averaged over about 0.1 eV, so beside a steep edge they take in its tail.", "The rest of the states lies in shells that aren't named, such as most elements' outer s, or in no orbital, as between the atoms. Most metals' empty p shells aren't projected on, so their neighbours' counts and shares take in part of that weight.", "The d shell of Y is wide enough to take in part of the neighbours' states, so its weight in the filled states and at the Fermi level can be too high.", "These states are calculated without spin–orbit coupling, which would split Te 5p."], "structure": {"cell": {"a": 8.399, "c": 21.259}, "sites": [["Y", "6c", 0, 0, 0.2596], ["Y", "18h", 0.165, 0.835, 0.0717], ["Rh", "3a", 0, 0, 0], ["Ge", "9e", 0.5, 0, 0], ["Te", "3b", 0, 0, 0.5], ["Te", "9d", 0.5, 0, 0.5]], "relaxed_in": "r²SCAN+rVV10", "starting_structure": "a calculated one from the Alexandria database"}, "values": {"filled_shells": {"Y 4d": {"electrons_per_atom": 1.9, "centre_eV": -2.7, "lower_mark_eV": null, "upper_mark_eV": -0.8}, "Rh 4d": {"electrons_per_atom": 8.5, "centre_eV": -2.48, "lower_mark_eV": -2.9, "upper_mark_eV": -1.8}, "Ge 4s": {"electrons_per_atom": 1.4, "centre_eV": -8.16, "lower_mark_eV": -8.5, "upper_mark_eV": -7.1}, "Ge 4p": {"electrons_per_atom": 3.3, "centre_eV": -1.69, "lower_mark_eV": -3.3, "upper_mark_eV": -0.9}, "Te 5s": {"electrons_per_atom": 1.7, "centre_eV": -12.04, "lower_mark_eV": -12.4, "upper_mark_eV": -11.3}, "Te 5p": {"electrons_per_atom": 4.6, "centre_eV": -3.68, "lower_mark_eV": -4.8, "upper_mark_eV": -2.1}}, "states_at_the_fermi_level_per_eV_per_atom": 0.44, "mean_states_per_eV_per_atom_in_ranges_from_the_fermi_level": {"−1.5 to 0 eV": 0.43, "−0.3 to 0 eV": 0.21, "0 to 0.3 eV": 0.43, "0 to 1.5 eV": 0.45}, "shares_at_the_fermi_level_percent": {"Y 4d": 75, "Ge 4p": 5, "Rh 4d": 3, "Te 5p": 3, "Te 5s": 1, "the rest": 14}, "states_at_the_fermi_level_per_eV_per_atom_of_its_element": {"Y 4d": 0.66, "Rh 4d": 0.21, "Ge 4s": 0.006, "Ge 4p": 0.12, "Te 5s": 0.009, "Te 5p": 0.047}}, "ground_state": {"method": "r²SCAN+rVV10", "program": "our DFT code", "energy_above_hull_meV_per_atom": 61, "magnetic_order": "none"}, "notes_on_the_results": {"notes": ["Part of Y 4d lies far down, among the s bands, which pull its lower mark down to −7.5 eV, so that isn't given as a value.", "Within 1.5 eV of the Fermi level the density of states, per eV and atom and averaged over about 0.1 eV, is highest (1.00) at −1.30 eV. Within 1.5 eV of the Fermi level it is lowest (0.017) at −0.35 eV."]}, "run_times": {"this_property": ["Our DFT code, r²SCAN+rVV10 single point with density of states (16 atoms, 5×5×5 k-mesh, 10×10×10 k-mesh for the density of states): 1.7 min on 16 vCPUs (Intel Xeon)."]}}